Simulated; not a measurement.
{"step": "hfac* + HI* → Hhfac* + I*", "abbreviations": {"Hhfac": "hexafluoroacetylacetone (enol), C5H2O2F6", "hfac": "hexafluoroacetylacetonate, C5HO2F6"}, "face": "Ir(111)", "about": "Part of a network of reactions for the thermal atomic layer deposition of Ir on itself. The slab was cut from the crystal at rev-vdW-DF2's lattice (a = 3.859 Å), and is 11.1 Å thick, with its lowest 67% of atoms held. In rev-vdW-DF2's tests of this slab with Cl, CO and an adatom, a finer k-mesh than the energies' moved an energy of adsorption by up to 0.02 eV (1.0%), a wider cell (where the site was the same) by 0.05 eV (2.3%), and more held layers by 0.06 eV (2.9%), where the percentages are of those energies' mean size.", "method": "Plane-wave PAW DFT in our DFT code. rev-vdW-DF2 made the structures and vibrations, from starts that learned potentials proposed, and r²SCAN+rVV10, optB88-vdW and RPBE are single points on those structures. optB88-vdW is close kin to rev-vdW-DF2, so their agreement shows little, and RPBE has no dispersion, so it binds large fragments too weakly. A star marks what is adsorbed. Each fragment is alone in its cell on a clean face, where a film that grows is crowded and rough. Energies are electronic, with no zero-point energy unless they say so. The slab is Ir150, with its lowest 100 atoms held, in a cell of 1.61 nm² by 30 Å, with a dipole correction. Its k-mesh is 2×2 shifted for structures and 3×3 shifted for energies, which are extrapolated from a Gaussian smearing of 0.2 eV. Each energy had a search for lower electronic states. rev-vdW-DF2's also tested for a magnet, and the other methods have spin only where it found one. Wavenumbers are with the slab held still, so by the reduced mass the stretch of a bond to one of its atoms is too low, by up to about half where that atom is much the lighter. Reactants and products are each at their lowest found, and apart, from runs that aren't among those timed here. Atoms count as bonded within 1.22 times the sum of their covalent radii plus 0.1 Å, and hollows of different stacking aren't told apart.", "search": "The learned potential PET-MAD began 36 scans and 80 guesses with the bonds half made, and refined the lowest, which it also tried at 24 other places. Another learned potential climbed from 32 copies of the lowest tops. DFT tried 2 of the lowest paths, and a lower one may exist. Moves between sites and conformers are taken to be faster than the step. One calculator jumped between all these structures, which is the likely cause of any warning on its trajectory's energy.", "known_errors": ["Against 15 barriers of small molecules on Ru, Rh, Ir and NiAl, derived from measurements (three are those of functionals that match molecular beams, one of them RPBE), the mean absolute error was 0.41 eV (46% of the mean size) in rev-vdW-DF2, 0.50 (55%) in r²SCAN+rVV10, 0.35 (39%) in optB88-vdW and 0.16 (18%) in RPBE. On average rev-vdW-DF2 put the 7 from the gas 0.56 eV (77%) too low, the 5 splittings on the surface 0.29 eV (31%) too low and the 3 recombinations 0.28 eV (22%) too high. In rev-vdW-DF2, 29 differences between them of over 0.2 eV (0.87 on average) were 58% off, and 86% had the right sign. So rev-vdW-DF2 missed our pass mark (0.2 eV and 25%, with differences under 50% off and 85% right in sign). RPBE met it. Trends between faces are barely tested. No measured case had a halogen, a precursor or a large ligand, or was on Mo or a silicide.", "A random 162 steps were searched again on PET-MAD alone, about three times as hard and from another seed. In rev-vdW-DF2 its top was over 0.1 eV lower (about 14% of a typical barrier) in 24, and that much higher in 11. Only 10 of the lower ones were converged saddles that lead to the products, and those were at most 0.5 eV lower.", "As a test of the program alone, VASP made r²SCAN+rVV10 single points on the same structures for 1099 steps of smaller fragments without spin. Its barriers differed from our DFT code's by a mean 0.004 eV (0.6% of their mean size), and by at most 0.03."], "outcome": "The top is a saddle that was converged on DFT's forces, with a negative curvature along its mode. DFT relaxations from its two sides gave the structures before and after it. Those could stop at 0.05 eV/Å, so either may be a shelf and no true minimum.", "top_above_the_reactants_eV": {"rev-vdW-DF2": 0.01, "r²SCAN+rVV10": 0.11, "optB88-vdW": -0.04, "RPBE": -0.09, "range": "0.20 eV, of values near zero (0.15 eV without RPBE)"}, "reaction_energy_eV": {"rev-vdW-DF2": -1.82, "r²SCAN+rVV10": -1.98, "optB88-vdW": -1.73, "RPBE": -1.71, "range": "0.27 eV, 15% of their mean size (0.25 eV without RPBE)", "signs": "agree"}, "rates": {"about": "By transition-state theory, at kT/h over the highest in free energy of the top and the two sides, with no tunnelling, diffusion or count of equivalent paths. Where two fragments meet, a constant is per site, and is to be multiplied by both coverages. The adsorbate's atoms vibrate harmonically on a rigid slab, with imaginary modes and those under 50 cm⁻¹ raised to that, which understates the entropy of what is loosely bound.", "°C": [200, 300, 400], "forward": {"rev-vdW-DF2_zero_point_change_to_the_top_eV": 0.0, "rev-vdW-DF2_prefactor_over_the_top_at_300_°C_per_s": "8.6e+11", "log10_rate_constant_per_s": {"rev-vdW-DF2": [11.8, 11.8, 11.8], "r²SCAN+rVV10": [10.7, 10.9, 11.1], "optB88-vdW": [12.3, 12.3, 12.2], "RPBE": [12.9, 12.7, 12.6], "range": [2.2, 1.8, 1.5], "range_without_RPBE": [1.6, 1.4, 1.1]}}, "backward": {"rev-vdW-DF2_zero_point_change_to_the_top_eV": -0.16, "rev-vdW-DF2_prefactor_over_the_top_at_300_°C_per_s": "1.2e+13", "log10_rate_constant_per_s": {"rev-vdW-DF2": [-4.8, -1.6, 0.6], "r²SCAN+rVV10": [-7.6, -3.9, -1.3], "optB88-vdW": [-3.3, -0.4, 1.7], "RPBE": [-2.5, 0.3, 2.2], "range": [5.1, 4.2, 3.5], "range_without_RPBE": [4.3, 3.5, 3.0]}}}, "in_rev-vdW-DF2": {"apart": {"hfac*": "O to 1 Ir; C to 1 Ir (×3); O to 2 Ir", "HI*": "I to 1 Ir", "I*": "I to 3 Ir", "Hhfac*": "O to 1 Ir; C to 1 Ir (×3)"}, "along_the_path": {"before": {"eV_against_the_top_on_the_structures_mesh": -0.06, "parting_I15–H16_Å": 1.65, "forming_O1–H16_Å": 3.25, "bonded": "O to 1 Ir (×2); C to 1 Ir (×2); I to 1 Ir"}, "top": {"eV_against_the_top_on_the_structures_mesh": 0.0, "parting_I15–H16_Å": 1.7, "forming_O1–H16_Å": 2.01, "bonded": "O to 1 Ir (×2); C to 1 Ir (×2); I to 1 Ir"}, "after": {"eV_against_the_top_on_the_structures_mesh": -1.66, "parting_I15–H16_Å": 3.5, "forming_O1–H16_Å": 0.99, "bonded": "O to 1 Ir (×2); C to 1 Ir (×2); I to 3 Ir"}}, "at_the_top": {"bonds_to_the_slab_Å": {"O1–Ir(s)": [2.07], "C2–Ir(s)": [2.13], "C3–Ir(s)": [2.18], "O6–Ir(s)": [2.11], "I15–Ir(s)": [2.74]}, "own_bonds_Å": {"O1–C2": 1.4, "C2–C3": 1.54, "C3–C5": 1.44, "C5–O6": 1.26, "C5–C7": 1.55, "C7–F8": 1.35, "C7–F9": 1.34, "C7–F10": 1.35, "C2–C11": 1.54, "C11–F12": 1.36, "C11–F13": 1.36, "C11–F14": 1.35, "I15–H16": 1.7}, "bader_charge_e": -0.65, "bader_charges_e": {"O1": -0.93, "C2": 0.45, "C3": -0.1, "C5": 0.82, "O6": -1.03, "C7": 1.78, "F8": -0.61, "F9": -0.63, "F10": -0.63, "C11": 1.73, "F12": -0.62, "F13": -0.64, "F14": -0.64, "I15": 0.24}, "work_function_eV": {"clean": 5.75, "with_it": 5.53}, "d_band_centre_of_the_bonded_atoms_when_clean_eV": -2.13, "largest_move_of_a_slab_atom_Å": 0.1, "wavenumbers_cm-1": "40i 23 28 30 55 60 71 82 90 118 158 181 188 231 244 274 315 351 394 420 451 462 476 496 497 511 539 564 597 678 699 702 805 826 946 969 979 1054 1078 1086 1108 1136 1180 1198 1339 1455 1621 3021", "structure_Å": "O1 0.00 0.00 2.00; C2 -1.15 -0.80 2.03; C3 -2.35 0.16 2.17; H4 -2.05 1.05 2.73; C5 -3.64 -0.35 2.58; O6 -4.24 -1.37 2.14; C7 -4.38 0.37 3.73; F8 -3.99 -0.16 4.92; F9 -5.72 0.23 3.63; F10 -4.10 1.69 3.76; C11 -1.00 -1.79 3.20; F12 -0.94 -1.11 4.38; F13 0.14 -2.52 3.11; F14 -2.03 -2.65 3.29; I15 3.43 -1.16 2.70; H16 1.80 -0.76 2.47; Ir(s) 0.05 0.69 0.05; Ir(s) -1.35 -1.67 0.09; Ir(s) -2.74 0.71 0.10; Ir(s) -4.10 -1.69 0.06; Ir(s) 4.09 -1.67 0.09"}}, "notes": ["Whatever has over nine atoms other than H is in a wider cell than the rest. Each energy is taken against its own cell's clean slab.", "In optB88-vdW, RPBE the top lies below the reactants or the products, so the barrier is only the rise to the higher of those."], "run_times": ["a search for a fragment's poses with the learned potential PET-MAD (164 atoms): 2,078 s on 16 vCPUs (Intel Xeon).", "a search for a step's saddles with the learned potential PET-MAD (166 atoms): 4,807 s on 16 vCPUs (Intel Xeon).", "rev-vdW-DF2 search for a saddle and its ends in our DFT code, with the learned potential PET-MAD choosing the steps, 2 runs (166 atoms): 2,527 to 5,000 s each on 16 vCPUs (AMD EPYC, Intel Xeon).", "rev-vdW-DF2 relaxation of a slab in our DFT code (150 atoms): 177 s on 16 vCPUs (AMD EPYC).", "a run of our DFT code that needed more memory, 2 runs (150 to 166 atoms): 260 to 1,114 s each on 16 vCPUs (AMD EPYC, Intel Xeon).", "rev-vdW-DF2 single point on a slab in our DFT code, with a search for lower electronic states (150 atoms): 962 s on 32 vCPUs (AMD EPYC).", "r²SCAN+rVV10 single point on a slab in our DFT code, with a search for lower electronic states, 2 runs (150 to 166 atoms): 475 to 1,828 s each on 16 vCPUs (AMD EPYC, Intel Xeon).", "optB88-vdW single point on a slab in our DFT code, with a search for lower electronic states, 2 runs (150 to 166 atoms): 189 to 914 s each on 16 vCPUs (AMD EPYC, Intel Xeon).", "RPBE single point on a slab in our DFT code, with a search for lower electronic states, 2 runs (150 to 166 atoms): 123 to 441 s each on 16 vCPUs (AMD EPYC, Intel Xeon).", "rev-vdW-DF2 single point on a slab in our DFT code, with a search for lower electronic states (150 atoms): 111 s on 16 vCPUs (AMD EPYC).", "searches for saddles and their ends with a learned potential, and not DFT (166 atoms): 40 s on one shared H100.", "a run of our DFT code that needed more memory (166 atoms): 1,261 s on 32 vCPUs (Intel Xeon).", "rev-vdW-DF2 single point on a slab in our DFT code, with a search for lower electronic states (166 atoms): 2,733 s on 60 vCPUs (Intel Xeon).", "rev-vdW-DF2 force constants of an adsorbate by finite differences in our DFT code, 3 runs (166 atoms): 2,788 to 5,665 s each on 16 vCPUs (Intel Xeon)."]}